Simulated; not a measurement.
{"formula": "Co6GaAl5", "space_group": "Cmmm", "property": "vacancy", "of": {"defect": "Al vacancy", "site": ["Al", "4i", 0, 0.1678, 0], "ends_as": "Co on Al's site beside a vacancy of Co", "charge": 0}, "method": {"name": "r²SCAN supercell, relaxed in a fixed cell", "program": "dft", "known_error": "In 25 pure metals the vacancy's energy was 0.3 eV from the measured one on average and up to 1.1 eV off; no alloy or metallic compound was checked, and of magnetic compounds only two oxides, whose O vacancies were 0.3 and 0.9 eV too high."}, "notes": ["It is in an antiferromagnetic supercell of 96 atoms that repeats every 10.3 Å.", "In the compound the chemical potential of Al is at most its element's, and wherever it is lower, the vacancy costs less by as much.", "An element's sites are numbered in the order in which the structure lists them.", "The remaining notes are on the crystal's structure and ground state.", "r²SCAN can give a metal moments that are too large, or that the real one lacks, and can choose the wrong order."], "caution": "The crystal's structure or ground state is in some doubt; see the notes after the results.", "values": {"formation_energy_with_its_atom_put_in_its_element_eV": 2.85, "the_same_with_no_atom_moved_eV": 3.5, "element_as": "fcc Al (space group Fm-3m)", "change_of_net_moment_muB": 2.0}, "structure": {"cell": {"a": 4.032, "b": 12.099, "c": 5.622}, "sites": [["Co", "4k", 0, 0, 0.2498], ["Co", "8n", 0, 0.3334, 0.2501], ["Ga", "2b", 0.5, 0, 0], ["Al", "2c", 0.5, 0, 0.5], ["Al", "4i", 0, 0.1678, 0], ["Al", "4j", 0, 0.1669, 0.5]], "relaxed_in": "r²SCAN", "starting_structure": "a calculated one from the Alexandria database"}, "ground_state": {"method": "r²SCAN", "program": "dft", "energy_above_hull_meV_per_atom": 0, "magnetic_order": "antiferromagnetic"}, "notes_on_the_results": {"notes": ["Of the sites that DFT relaxed, the cheapest is Al2.", "Relaxing moves the nearest atoms: 8 Co by between 2.39 Å inwards and 0.01 Å outwards; 4 Al by 0.05 Å inwards on average; 2 Ga by under 0.01 Å. One Co atom moves into the empty site and leaves its own, so the defect is an antisite beside a vacancy of Co. The distances that shorten by 0.4 Å or more, to under 3.6 Å, are 1 Co–Co from 2.89 to 2.43 Å, 3 Co–Co from 4.02 to 2.47 Å, 1 Co–Co from 4.92 to 2.50 Å, 2 Co–Ga from 4.72 to 2.89 Å and 1 Al–Co from 4.67 to 2.84 Å.", "A learned potential (PET-OMat) gave DFT its first guesses. It also pushed the atoms around this vacancy to look for other minima, and the lowest that it reached in that way led DFT to the form that counts. Such a search can miss a still lower one. Also relaxed: Al1 from a pushed guess, 0.01 eV higher (its largest move is Co's 2.39 Å and its shortest new contact is Co–Co at 2.43 Å); Al3 from a pushed guess, 0.06 eV higher (its largest move is Co's 2.39 Å and its shortest new contact is Co–Co at 2.43 Å); Al2 from its first guess, 0.54 eV higher (its largest move is Ga's 0.06 Å); Al1 from its first guess, 0.58 eV higher; Al3 from its first guess, 0.82 eV higher. Part of that comparison is only on the relaxation's coarser k-points.", "The remaining notes are on the crystal's structure and ground state.", "In its magnetic order, a distortion strains the crystal by up to 1.5%, which is averaged out in the structure that is given."]}, "run_times": {"this_property": ["The learned potential PET-OMat, relaxations of a supercell with a vacancy (95 atoms, 3 defect positions): 53 s on 16 vCPUs (AMD EPYC).", "r²SCAN relaxation in a fixed cell, 7 runs (18 k-points, spin-polarised): from 5.4 min (95 atoms, 3 steps) to 9.2 min (96 atoms, 4 steps) on 16 vCPUs (Intel Xeon), summing to 50 min.", "r²SCAN single point, 5 runs (spin-polarised): from 14 s (24 atoms, 72 k-points) to 6.5 min (95 atoms, 18 k-points) on 16 vCPUs (Intel Xeon), summing to 20 min.", "r²SCAN single point, 3 runs (95 atoms, 144 k-points, spin-polarised): 15 to 21 min each on 32 vCPUs (Intel Xeon), summing to 53 min.", "Together these used 47 vCPU-hours.", "Its runs, timed or not, include those on the perfect crystal, but not any shared ones behind its element's energy."]}}